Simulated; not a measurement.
{"formula": "VFe2Pd8", "space_group": "C2/m", "property": "Bader charges", "method": {"name": "r²SCAN, with Bader's analysis of the density", "program": "our DFT code", "known_error": "In our tests on over 100 crystals, our DFT code's and VASP's mean charges of an element differed by 0.01 e in the median, and by about 0.3 e at most, in perchlorates, where our DFT code's match a calculation with all the electrons."}, "notes": ["Sites are numbered by element in the order of the structure's list, and are given only where an element's atoms differ by 0.05 e or more.", "A Bader charge is not an oxidation state: in a salt it's usually smaller, and in an alloy it also counts how the atoms share the space.", "Our own script averages the atoms' charges, and gives any maximum of the density on a bond between two like atoms of a non-metal or metalloid to those atoms.", "Electrons between the atoms, as in an electride, count as an atom's unless the density has a maximum there.", "The remaining notes are on the crystal's structure and ground state.", "r²SCAN puts the magnetic metals Cr, Fe and Co too low in energy beside many of their compounds, so one that has been made can seem unstable, most of all where that element is among its competing phases.", "r²SCAN can give a metal moments that are too large, or that the real one lacks, and can choose the wrong order."], "structure": {"cell": {"a": 13.781, "b": 3.924, "c": 6.161, "beta": 107.28}, "sites": [["V", "2a", 0, 0, 0], ["Fe", "4i", 0.277, 0, 0.3507], ["Pd", "4i", 0.0992, 0, 0.4558], ["Pd", "4i", 0.1799, 0, 0.9175], ["Pd", "4i", 0.356, 0, 0.7993], ["Pd", "4i", 0.456, 0, 0.2675]], "relaxed_in": "r²SCAN", "starting_structure": "a calculated one from the Alexandria database"}, "values": {"mean_charges_e": {"V": 1.26, "Fe": 0.78, "Pd": -0.35}, "charges_of_unlike_sites_e": {"Pd1": -0.36, "Pd2": -0.33, "Pd3": -0.41, "Pd4": -0.32}, "mean_basin_volumes_Å3": {"V": 10.2, "Fe": 10.7, "Pd": 15.9}}, "ground_state": {"method": "r²SCAN", "program": "our DFT code", "energy_above_hull_meV_per_atom": 19, "magnetic_order": "ferrimagnetic"}, "run_times": {"this_property": ["Our DFT code, r²SCAN single point with Bader charges (11 atoms, 600 k-points, spin-polarised): 88 s on 16 vCPUs (AMD EPYC)."]}}